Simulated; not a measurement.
{"formula": "Li2FeF6", "space_group": "P4_2/mnm", "property": "orbital make-up of the electronic states", "method": {"name": "r²SCAN+U (U = 2.5 eV on Fe), with Löwdin's projections of the states", "program": "our DFT code", "known_error": "In our tests on eleven compounds of Cr to Ni, VASP's U, which acts on other orbitals than our DFT code's, gave the d states 1 to 9 points more of the valence edge, in one made the lowest empty state another band's, and moved the d states' centre up by up to 0.4 eV and the anion's p down by up to 0.6 in the five where those were compared, while another choice of orbitals often changes a share by 10 to 60% of itself."}, "notes": ["Our DFT code projects the states on free atoms' orbitals, made orthogonal by Löwdin's method, and our own script averages over energy, so counts and shares are approximate.", "A shell's centre is the mean energy of the middle 80% of its filled states, over all its element's atoms, and its marks are the means around their 10% and 90% points. Its count includes its share of the bonds, so a formally empty shell has one too.", "What a shell has below the lowest energy that is counted, as in the 2s bands of N, O and F, is left out, so its count can be short.", "Energies are from the valence-band top, and states are counted down to −12 eV. A shell may have gaps between its marks, so its centre is a mean and needn't be a level. Weight in a distant band can pull a mark far out, and the centre too.", "The U lowers the filled states of the shell that it acts on and raises the empty ones, so these figures depend on its size.", "The shares of the highest filled and the lowest empty state are means over any states that are degenerate with them. Those within 0.3 eV can differ, since a flatter band nearby can outweigh that state.", "The rest of the states lies in shells that aren't named, such as most elements' outer s, or in no orbital, as between the atoms. Most metals' empty p shells aren't projected on, so their neighbours' counts and shares take in part of that weight.", "The remaining notes are on the crystal's structure and ground state.", "In our tests on five chlorides and bromides, the gap in r²SCAN with a U was up to 1.5 eV too narrow. We have tested no fluoride, whose gap may be several eV too narrow.", "r²SCAN+U can choose the wrong magnetic order, or give one to a crystal that really has none."], "caution": "The crystal's structure or ground state is in some doubt; see the notes after the results.", "structure": {"cell": {"a": 4.67, "c": 8.618}, "sites": [["Li", "4e", 0, 0, 0.3467], ["Fe", "2a", 0, 0, 0], ["F", "4f", 0.2933, 0.2933, 0], ["F", "8j", 0.3146, 0.3146, 0.347]], "relaxed_in": "r²SCAN+U (U = 2.5 eV on Fe)", "starting_structure": "a calculated one from the Materials Project"}, "values": {"filled_shells": {"Fe 3d": {"electrons_per_atom": 5.4, "centre_eV": -5.74, "lower_mark_eV": -7.1, "upper_mark_eV": -2.0}, "F 2p": {"electrons_per_atom": 5.6, "centre_eV": -2.49, "lower_mark_eV": -4.6, "upper_mark_eV": -1.0}}, "shares_within_0.3_eV_of_the_valence_band_top_percent": {"F 2p": 72, "Fe 3d": 25, "the rest": 2}, "shares_within_0.3_eV_of_the_conduction_band_bottom_percent": {"F 2p": 58, "Fe 3d": 39, "the rest": 3}, "shares_of_the_highest_filled_state_percent": {"F 2p": 74, "Fe 3d": 24, "the rest": 2}, "shares_of_the_lowest_empty_state_percent": {"F 2p": 58, "Fe 3d": 39, "the rest": 3}}, "ground_state": {"method": "r²SCAN+U", "program": "our DFT code", "energy_above_hull_meV_per_atom": 0, "magnetic_order": "antiferromagnetic"}, "notes_on_the_results": {"notes": ["The remaining notes are on the crystal's structure and ground state.", "The electrons with a U may settle in several states, and this is the lowest that a search found in this cell."]}, "run_times": {"this_property": ["Our DFT code, r²SCAN+U single point with density of states (36 atoms, 72 k-points, 504-point k-mesh for the density of states, spin-polarised): 3.8 min on 16 vCPUs (Intel Xeon)."]}}